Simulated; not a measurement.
{"formula": "BaPdF4", "space_group": "Fddd", "property": "effective masses", "method": {"name": "r²SCAN without spin–orbit coupling or phonons, as the bare bands' conductivity masses, averaged over each edge's carriers at 300 K", "program": "The DFT code and BoltzTraP2 26.3.1"}, "notes": ["A carrier's mass is the harmonic mean over directions.", "The distance to the next band is the least at one k-point, among the states within 0.1 eV of the edge.", "Coordinates of k are in the reciprocal axes of the conventional cell.", "The remaining notes are on the crystal's structure and ground state.", "In our tests on compounds of Rh, Ir, Pd, Pt or Au with oxygen or a halogen, the gap in r²SCAN was typically 30 to 50% narrower than HSE06's, which may itself be too wide."], "caution": "Some of these results are doubtful; see the notes after them.", "structure": {"origin_choice": 2, "cell": {"a": 7.407, "b": 9.3, "c": 11.935}, "sites": [["Ba", "8a", 0.125, 0.125, 0.125], ["Pd", "8b", 0.125, 0.125, 0.625], ["F", "32h", 0.07, 0.354, 0.9904]], "relaxed_in": "r²SCAN", "starting_structure": "a calculated one from the Alexandria database"}, "values": {"electron_mass_mₑ": 7.2, "electron_masses_by_direction_mₑ": {"along c": 4.7, "along a": 8.5, "along b": 12}, "electron_density_of_states_mass_mₑ": 8.6, "effective_density_of_conduction_states_at_300_K_per_cm3": 6.3e+20, "conduction_bottom_at": "near k = (0, 0.75, 0)", "distance_to_the_next_conduction_band_eV": 0.0, "hole_mass_mₑ": 14, "hole_masses_by_direction_mₑ": {"along c": 7.6, "along a": 18, "along b": 29}, "hole_density_of_states_mass_mₑ": 18, "effective_density_of_valence_states_at_300_K_per_cm3": 1.9e+21, "valence_top_at": "zone-boundary point k = (0, 0, 1)", "distance_to_the_next_valence_band_eV": 0.0}, "ground_state": {"method": "r²SCAN", "program": "dft", "energy_above_hull_meV_per_atom": 75, "magnetic_order": "none"}, "notes_on_the_results": {"notes": ["Two bands meet at the valence top, to within 5 meV.", "The gap of these bands, 1.58 eV, is well under HSE06's with spin–orbit coupling, 3.46, so their edges may be other states than the real ones, or have other shapes.", "The remaining notes are on the crystal's structure and ground state.", "The crystal lies 75 meV per atom above another structure of this formula, one from the Materials Project in space group I4/mcm."], "on_the_method": {"known_error": "We have no test on bands as narrow as its electrons' and holes', whose masses depend strongly on the functional, and whose real carriers often hop as small polarons."}}, "run_times": {"this_property": ["r²SCAN single point with band energies, 3 runs (12 atoms, 45 k-points): from 6 s (bands at 1 k-point) to 21 s (bands at 58 k-points) on 4 vCPUs (AMD EPYC), summing to 35 s.", "r²SCAN single point with band energies, 3 runs (12 atoms, 45 k-points): from 16 s to 20 s (both of those: bands at 320 k-points) on 16 vCPUs (AMD EPYC), summing to 55 s.", "BoltzTraP2, band interpolation and Boltzmann transport (12 atoms, 8 bands, 266 irreducible k-points): 6 s on 4 vCPUs (AMD EPYC).", "Together these used 17 vCPU-minutes."]}}